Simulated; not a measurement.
{"formula": "Ag3NpCl7", "space_group": "Cm", "property": "magnetic ground state among collinear orders", "method": {"name": "r²SCAN+U (U = 1 eV on Np)", "program": "dft", "known_error": "Our tests don't give its error for the magnetic order of a compound of Np or Pu, and it can choose the wrong order, or give one to a crystal that really has none."}, "notes": ["The moments are spins alone, and a site's is that within a sphere whose radius is about 0.4 of its atom's shortest bond.", "The values with spin–orbit coupling rest on a further run, with no atom moved and the spins started along c. All the others leave it out. A small change in an actinide's spin doesn't show that the coupling matters little.", "The moments on neptunium are the spins alone, without the orbital moment, which opposes the spin and is usually as large or larger. The real moments on neptunium, and their order, may be quite different, or they may vanish."], "caution": "Some of these results are doubtful; see the notes after them.", "values": {"magnetic_order": "antiferromagnetic", "kind_of_order_is_decided_in_this_method": false, "net_moment_μB_per_formula_unit": 0.0, "site_moments_μB": {"Np": [2.9, -2.9]}, "with_spin_orbit": {"sizes_of_spin_moments_μB": {"Np": 2.75}}, "without_it_on_the_same_k_points": {"sizes_of_spin_moments_μB": {"Np": 2.9}}, "list_of_orders": [{"order": "the ground state's order (spins opposed in none of the Np–Np pairs at 7.33 Å and all at 7.66 Å)", "energy_meV_per_magnetic_atom": -0.8}, {"order": "spins opposed in half of the Np–Np pairs at 7.33 Å and half at 7.66 Å", "energy_meV_per_magnetic_atom": -0.8}, {"order": "spins opposed in all of the Np–Np pairs at 7.33 Å and none at 7.66 Å", "energy_meV_per_magnetic_atom": -0.7}, {"order": "spins opposed in all of the Np–Np pairs at 7.33 Å and all at 7.66 Å", "energy_meV_per_magnetic_atom": -0.6}, {"order": "parallel spins", "energy_meV_per_magnetic_atom": 0}]}, "structure": {"cell": {"a": 12.519, "b": 7.622, "c": 9.079, "beta": 132.99}, "sites": [["Ag", "2a", 0, 0, 0], ["Ag", "4b", 0.0251, 0.2712, 0.6031], ["Np", "2a", 0.5193, 0, 0.1033], ["Cl", "2a", 0.4538, 0, 0.7616], ["Cl", "2a", 0.571, 0, 0.4464], ["Cl", "2a", 0.9712, 0, 0.6938], ["Cl", "4b", 0.2101, 0.2502, 0.2424], ["Cl", "4b", 0.3248, 0.2496, 0.9587]], "relaxed_in": "r²SCAN+U (U = 1 eV on Np)", "starting_structure": "a calculated one from the Alexandria database"}, "ground_state": {"method": "r²SCAN+U", "program": "dft", "energy_above_hull_meV_per_atom": 46}, "notes_on_the_results": {"notes": ["By their coarse meshes of k-points, the list's energies can be several meV off.", "The crystal's relaxation moved far from the starting structure.", "The magnetic order is undecided, since the lowest states are too close to rank with confidence. One of them has a net moment of 3.0 μB per formula unit, and the values are for another. Spins are parallel out to 7.62 Å, and opposed in all of the Np–Np pairs at 7.66 Å and in all at 9.08 Å. The spins form alternating (001) layers, 6.6 Å apart. With its spins parallel, the net moment is 3.00 μB per formula unit, which counts the spin outside the spheres too. The spins lie 7.3 Å or more apart and hardly couple, so they would be paramagnetic at all but the lowest temperatures.", "This is the lowest state found from ten collinear starts. The list's distances and energies, per Np, are from rougher runs with fewer k-points, on the structure relaxed from parallel spins. With the full k-points, and relaxed only where that promised a gain, this state lies 0.4 meV per Np below parallel spins. Relaxing this order promised next to no gain, so its structure is the one to which the parallel start relaxed. The gap depends on the order: in r²SCAN+U and on the same k-points, another state, with a net moment of 3.0 μB per formula unit, has a gap that is 0.09 eV narrower. The list leaves out the state without moments, which lies at +2776.", "The electrons with a U may settle in several states, and this is the lowest that a search found in this cell."]}}